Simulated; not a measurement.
{"material": "amorphous SiO₂/largely crystalline HfO₂ with an oxide layer of 75% Ca and 25% W", "family": "dipole layers between amorphous silica and largely crystalline hafnia", "design": {"dopant": "W", "codopant": "Ca", "share": 75}, "added_cations_1e14_per_cm2": {"Ca": 5.44, "W": 1.81}, "method": "Learned potentials made this structure. NEP89 quenched the two films, and PET-MAD relaxed them, and then, with every mass set to 25 u, melted the middle of the stack at 5000 K, held it at 3200 K for 4.5 ps, cooled it to 1400 K in 9 ps and then to 100 K, and relaxed it. r²SCAN at 500 eV (PAW, Γ point, dipole correction) then relaxed it for up to 12 steps, towards 0.12 eV/Å. Atoms tagged 0 stayed where the potentials put them, and those tagged 2 moved as one body. The undoped stacks' and crystalline oxides' values were calculated beforehand in the DFT code, with the same PAW files. A threshold shift is the vacuum step of a blank, which is the same stack with a layer of HfO₂, less this stack's.", "check_against_measurements": "This method missed its check: for six elements, differences between mean shifts were 0.32 V off, where 0.25 was allowed and predicting no change gives 0.44. That supports a large change's direction, and not its size. The other quantities are unchecked. No measured shift was compared for Ca. No measured shift was compared for W.", "limits": "There is no silicon channel, gate metal or fixed charge, and the layer was put at the interface by hand. The potentials have no explicit long-range electrostatics. PET-MAD's energies favour large dipoles more than r²SCAN's do, so it probably exaggerates differences between layers. The slab's free faces can set its gap. The melt's height is fixed by an assumed volume for each oxide, which the added thickness mostly repeats.", "note": "This is one small glass. Its step scatters from glass to glass by 0.6 to 1.2 V, depending on the layer, so only the mean of many is a prediction. A state's shares are as the DFT code divides it among the atoms, and another division would give other shares.", "zero_of_the_shifts": "The blank only adds HfO₂ to HfO₂, which should shift nothing, yet its vacuum step lies 0.26 ± 0.05 V from that of the stack with no layer, for an unknown cause. So the zero of these shifts is unsure by about that much, and those from the blank were mostly more negative than the measured ones.", "threshold_shift_of_all_cells_V": {"mean": -0.67, "standard_error": 0.084, "cells": 128, "mean_from_the_stack_with_no_layer": -0.406}, "r2SCAN": {"vacuum_step_hafnia_less_silica_eV": 0.231, "slab_gap_eV": 2.874, "highest_filled_state_shares": {"Si": 0.0, "O": 0.95, "Hf": 0.04, "Ca": 0.0, "W": 0.0}, "lowest_empty_state_shares": {"Si": 0.0, "O": 0.37, "Hf": 0.07, "Ca": 0.01, "W": 0.55}, "threshold_shift_V": -1.193, "largest_force_left_eV_per_angstrom": 0.227, "dopants": {"Ca": {"effective_coordination_number": 5.26, "oxygen_bond_angstrom": 2.325, "share_of_its_oxygens_on_Si": 0.43, "share_of_its_oxygens_on_Hf": 0.73}, "W": {"effective_coordination_number": 4.43, "oxygen_bond_angstrom": 1.833, "share_of_its_oxygens_on_Si": 0.1, "share_of_its_oxygens_on_Hf": 0.6}}, "Si_O_Si_bridges": 42, "oxygens_on_one_Si": 12, "O_O_bonds": 0}, "structure_from_the_learned_potentials": {"cell_angstrom": [10.5, 10.5, 29.0], "elements": "Si O Si O O Si Si O Si O O O O Si O Si O O O O Si O Si O O Si Si Si O O O O Si O O Si O O O Si O O O Si O Si O O O O O O O Si Si O O O O O O O Si Si Si O Si O O Si O O Hf Hf Hf Hf Hf O O O Hf Hf O Hf Hf O O O O O O Hf O O O O O O Hf Hf O Hf O O O O O O Hf O O O Hf O Hf O Hf Hf O O O O O Hf O Hf O O O O O Hf Hf O Hf Hf O O O O O O O O Ca O W O O Ca O W O O O Ca Ca O O Ca Ca O O O", "tags": "11110010100100000000010111100001010100101010001010110011000111111111001122212222211122112112121211111212111212122212112122121212122112212111212211111111111111111111", "positions_angstrom": [[7.25, 4.828, 9.015], [5.768, 2.251, 11.659], [7.177, 1.415, 11.612], [8.938, 7.105, 11.708], [0.617, 8.298, 5.707], [5.634, 7.336, 8.387], [5.746, 3.887, 11.445], [6.863, 6.361, 8.837], [8.335, 3.696, 12.672], [8.092, 10.269, 7.783], [0.619, 5.64, 5.842], [4.986, 7.99, 9.696], [3.835, 1.949, 5.216], [0.667, 4.243, 6.672], [4.625, 6.351, 7.561], [8.202, 0.136, 6.188], [4.425, 3.103, 7.458], [7.179, 9.641, 5.376], [0.771, 4.534, 8.271], [8.822, 2.155, 8.417], [4.677, 1.736, 8.296], [6.104, 4.1, 9.885], [8.435, 2.931, 7.05], [2.279, 8.551, 9.698], [4.234, 8.155, 20.145], [3.14, 5.69, 11.511], [3.111, 0.866, 10.686], [1.352, 7.004, 6.302], [7.817, 1.752, 6.066], [5.42, 7.312, 5.215], [9.778, 3.491, 6.35], [7.282, 7.886, 16.065], [3.579, 0.453, 5.859], [9.56, 4.68, 12.298], [2.006, 3.444, 6.24], [3.686, 8.479, 10.498], [9.753, 10.49, 5.708], [1.272, 7.04, 7.936], [3.449, 7.325, 11.636], [5.799, 8.831, 5.781], [6.885, 4.487, 12.455], [2.869, 7.014, 5.754], [3.956, 9.993, 11.018], [7.788, 0.97, 8.831], [6.238, 1.427, 8.62], [0.658, 9.84, 6.204], [8.603, 4.913, 9.88], [2.009, 0.063, 5.65], [0.295, 6.134, 10.324], [0.725, 9.852, 7.813], [7.685, 0.435, 10.357], [10.403, 9.243, 10.439], [3.978, 0.544, 7.437], [3.627, 3.347, 6.062], [8.712, 8.46, 15.567], [1.73, 0.556, 9.916], [5.976, 8.555, 7.374], [4.214, 4.76, 5.463], [7.401, 4.099, 7.573], [4.232, 4.468, 19.132], [8.283, 2.953, 14.085], [3.934, 1.867, 9.738], [9.363, 5.733, 11.047], [1.295, 5.836, 9.077], [9.462, 5.759, 16.117], [4.364, 4.66, 11.769], [1.048, 9.658, 9.409], [3.346, 6.756, 15.067], [4.566, 9.791, 5.298], [4.319, 6.324, 5.958], [8.343, 2.536, 11.524], [2.664, 5.539, 9.934], [6.983, 4.551, 22.253], [9.57, 2.798, 23.352], [4.32, 9.8, 23.344], [2.149, 5.357, 14.781], [9.572, 9.798, 23.349], [8.424, 1.052, 23.777], [5.574, 6.299, 21.769], [2.852, 6.3, 21.964], [1.736, 4.551, 22.256], [3.009, 8.265, 18.624], [6.72, 8.028, 20.041], [0.299, 3.024, 19.607], [9.57, 6.297, 23.351], [5.614, 4.554, 23.728], [6.88, 6.222, 18.248], [9.845, 3.469, 17.853], [0.364, 8.053, 23.718], [2.114, 0.974, 15.056], [7.3, 0.408, 12.82], [1.737, 8.051, 22.248], [7.033, 1.021, 15.834], [8.422, 4.551, 23.78], [4.242, 1.079, 20.063], [0.363, 4.546, 23.726], [8.118, 4.856, 16.131], [1.498, 1.137, 20.106], [8.171, 0.881, 17.664], [2.927, 0.992, 18.589], [4.432, 2.282, 17.819], [6.986, 8.046, 22.25], [1.634, 9.871, 18.156], [2.849, 2.803, 21.968], [6.759, 1.066, 20.107], [2.764, 3.654, 15.517], [6.96, 9.821, 18.205], [0.325, 2.793, 21.77], [5.582, 2.681, 19.586], [8.104, 6.297, 21.958], [4.165, 9.845, 18.148], [5.571, 2.809, 21.768], [6.987, 1.051, 22.25], [2.849, 9.802, 21.956], [0.22, 9.837, 19.636], [5.613, 1.052, 23.717], [8.177, 4.525, 18.454], [5.543, 9.854, 19.701], [8.423, 8.044, 23.777], [6.613, 4.481, 20.069], [8.099, 2.803, 21.963], [3.173, 8.055, 23.775], [9.579, 0.925, 19.111], [4.32, 2.802, 23.354], [9.42, 8.338, 19.528], [1.734, 1.051, 22.25], [4.92, 4.558, 16.498], [3.173, 1.049, 23.776], [2.279, 5.4, 17.418], [0.322, 9.802, 21.764], [5.614, 8.051, 23.721], [5.383, 6.322, 19.618], [7.948, 8.012, 18.244], [3.173, 4.554, 23.785], [4.322, 6.301, 23.354], [8.478, 0.912, 14.55], [5.572, 9.797, 21.761], [2.033, 5.506, 12.68], [9.427, 6.298, 17.689], [7.154, 2.742, 18.064], [0.329, 6.296, 21.771], [1.967, 2.72, 17.978], [0.363, 1.046, 23.724], [8.096, 9.798, 21.968], [0.844, 7.678, 12.016], [1.514, 4.445, 20.145], [1.606, 0.652, 13.442], [4.318, 6.938, 17.975], [9.548, 1.219, 16.184], [6.566, 3.223, 15.808], [9.144, 9.242, 16.943], [3.439, 4.056, 17.442], [9.316, 4.434, 20.043], [10.42, 1.189, 13.353], [8.846, 9.391, 14.244], [0.22, 6.267, 19.596], [5.369, 6.731, 16.055], [9.599, 7.129, 15.211], [0.267, 4.992, 15.497], [0.599, 2.771, 16.161], [8.556, 9.229, 11.805], [1.638, 9.418, 13.163], [1.555, 8.09, 20.043], [2.72, 1.486, 12.159]]}, "structure_after_r2SCAN": {"cell_angstrom": [10.5, 10.5, 29.0], "elements": "Si O Si O O Si Si O Si O O O O Si O Si O O O O Si O Si O O Si Si Si O O O O Si O O Si O O O Si O O O Si O Si O O O O O O O Si Si O O O O O O O Si Si Si O Si O O Si O O Hf Hf Hf Hf Hf O O O Hf Hf O Hf Hf O O O O O O Hf O O O O O O Hf Hf O Hf O O O O O O Hf O O O Hf O Hf O Hf Hf O O O O O Hf O Hf O O O O O Hf Hf O Hf Hf O O O O O O O O Ca O W O O Ca O W O O O Ca Ca O O Ca Ca O O O", "tags": "11110010100100000000010111100001010100101010001010110011000111111111001122212222211122112112121211111212111212122212112122121212122112212111212211111111111111111111", "positions_angstrom": [[7.268, 4.834, 9.012], [5.838, 2.28, 11.71], [7.261, 1.463, 11.655], [8.842, 7.128, 11.647], [0.617, 8.298, 5.707], [5.634, 7.336, 8.387], [5.798, 3.916, 11.465], [6.863, 6.361, 8.837], [8.43, 3.748, 12.626], [8.092, 10.269, 7.783], [0.619, 5.64, 5.842], [5.032, 8.006, 9.695], [3.835, 1.949, 5.216], [0.667, 4.243, 6.672], [4.625, 6.351, 7.561], [8.202, 0.136, 6.188], [4.425, 3.103, 7.458], [7.179, 9.641, 5.376], [0.771, 4.534, 8.271], [8.822, 2.155, 8.417], [4.677, 1.736, 8.296], [6.153, 4.09, 9.896], [8.435, 2.931, 7.05], [2.398, 8.621, 9.527], [5.175, 8.461, 20.012], [3.183, 5.75, 11.511], [3.151, 0.877, 10.648], [1.352, 7.004, 6.302], [7.817, 1.752, 6.066], [5.42, 7.312, 5.215], [9.778, 3.491, 6.35], [7.916, 8.094, 15.887], [3.579, 0.453, 5.859], [9.622, 4.765, 12.247], [2.006, 3.444, 6.24], [3.705, 8.51, 10.453], [9.753, 10.49, 5.708], [1.272, 7.04, 7.936], [3.471, 7.375, 11.589], [5.799, 8.831, 5.781], [6.962, 4.518, 12.452], [2.869, 7.014, 5.754], [4.007, 10.018, 10.975], [7.788, 0.97, 8.831], [6.238, 1.427, 8.62], [0.658, 9.84, 6.204], [8.654, 4.937, 9.817], [2.009, 0.063, 5.65], [0.322, 6.21, 10.342], [0.725, 9.852, 7.813], [7.69, 0.476, 10.37], [10.453, 9.215, 10.4], [3.978, 0.544, 7.437], [3.627, 3.347, 6.062], [9.347, 8.467, 15.253], [1.755, 0.564, 9.918], [5.976, 8.555, 7.374], [4.214, 4.76, 5.463], [7.401, 4.099, 7.573], [4.99, 4.756, 19.09], [8.454, 2.973, 14.02], [3.958, 1.908, 9.728], [9.371, 5.798, 10.982], [1.297, 5.849, 9.095], [10.039, 5.773, 15.835], [4.433, 4.724, 11.751], [1.098, 9.647, 9.4], [4.007, 6.884, 14.799], [4.566, 9.791, 5.298], [4.319, 6.324, 5.958], [8.403, 2.598, 11.469], [2.665, 5.532, 9.949], [7.876, 4.827, 22.117], [10.464, 3.074, 23.215], [5.213, 10.076, 23.208], [2.795, 5.455, 14.847], [10.466, 10.074, 23.213], [9.317, 1.328, 23.641], [6.467, 6.575, 21.632], [3.746, 6.576, 21.828], [2.63, 4.827, 22.119], [3.922, 8.591, 18.532], [7.637, 8.309, 19.897], [1.103, 3.232, 19.514], [10.463, 6.573, 23.215], [6.507, 4.83, 23.592], [7.705, 6.534, 18.107], [10.329, 3.263, 17.783], [1.257, 8.329, 23.581], [2.407, 1.01, 14.954], [7.49, 0.487, 12.879], [2.63, 8.328, 22.112], [7.621, 1.203, 15.966], [9.316, 4.827, 23.643], [5.112, 1.364, 19.914], [1.256, 4.822, 23.589], [8.685, 4.916, 16.007], [2.371, 1.382, 19.987], [9.016, 1.448, 17.66], [3.766, 1.26, 18.466], [5.128, 2.622, 17.648], [7.879, 8.322, 22.113], [2.52, 10.144, 18.028], [3.743, 3.079, 21.832], [7.64, 1.41, 19.95], [3.488, 3.762, 15.49], [8.028, 10.124, 18.123], [1.218, 3.069, 21.633], [6.347, 2.99, 19.51], [8.997, 6.573, 21.821], [5.098, 10.157, 18.024], [6.464, 3.085, 21.632], [7.88, 1.327, 22.114], [3.743, 10.078, 21.82], [1.112, 10.041, 19.526], [6.506, 1.328, 23.58], [8.907, 4.79, 18.299], [6.52, 10.148, 19.541], [9.317, 8.32, 23.641], [7.454, 4.792, 19.941], [8.992, 3.079, 21.827], [4.066, 8.331, 23.638], [10.414, 1.048, 19.082], [5.214, 3.078, 23.218], [10.378, 8.518, 19.237], [2.627, 1.327, 22.114], [5.509, 4.918, 16.452], [4.066, 1.325, 23.639], [2.874, 5.648, 17.152], [1.215, 10.078, 21.628], [6.507, 8.327, 23.584], [6.268, 6.664, 19.505], [8.856, 8.283, 17.999], [4.066, 4.83, 23.649], [5.215, 6.578, 23.217], [8.852, 0.976, 14.514], [6.466, 10.073, 21.625], [2.185, 5.566, 12.772], [10.211, 6.34, 17.38], [7.737, 3.101, 17.954], [1.222, 6.572, 21.634], [2.654, 2.973, 17.909], [1.257, 1.322, 23.587], [8.989, 10.074, 21.831], [0.668, 7.472, 12.601], [2.359, 4.669, 19.966], [1.795, 0.653, 13.376], [5.063, 7.15, 17.863], [10.151, 1.28, 15.995], [6.9, 3.306, 15.803], [10.134, 9.033, 16.533], [4.121, 4.382, 17.466], [10.203, 4.74, 19.772], [10.667, 1.329, 13.245], [9.347, 9.446, 13.962], [1.11, 6.508, 19.395], [5.965, 7.024, 15.83], [10.063, 7.047, 14.734], [0.835, 4.953, 15.32], [1.284, 2.799, 16.073], [8.648, 9.279, 11.678], [1.745, 9.419, 13.096], [2.473, 8.341, 19.924], [2.852, 1.538, 12.112]]}, "run_times": ["melt and quench of 2 cells with the learned potential PET-MAD, 64 runs (164 atoms): 2,000 to 4,723 s each on 4 vCPUs (AMD EPYC, Intel Xeon).", "r²SCAN relaxation, 128 runs (164 atoms): 108 to 701 s each on 16 vCPUs (AMD EPYC, Intel Xeon).", "HSE06 single point, 4 runs (164 atoms): 412 to 460 s each on 16 vCPUs (AMD EPYC)."]}